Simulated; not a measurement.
{"molecule": "BCl2(OEt)", "what": "The cross section and rate for the ionisation of dichloro(ethoxy)borane by electrons, with its polarisability, in the gas", "formula": "C2H5BCl2O", "ligands": {"OEt": "ethoxo"}, "about": "Each species is calculated as one molecule in vacuum, in its lowest form found. Molecules are chosen to fill series, and some have never been made.", "series": ["The ions of MCl2(OEt), in the gas", "The ions of B(OEt)X2, in the gas", "The ions of BCl2X, in the gas", "The ions of BClₙ(OEt), in the gas", "The ions of BCl₃₋ₙ(OEt)ₙ, in the gas"], "method": {"structure": "The lowest form found of the neutral, a singlet, from starts that the learned potential OrbMol-v2 proposed. It was relaxed in ωB97X-D3(BJ), in PySCF.", "cross_section": "The binary-encounter-Bethe (BEB) model of Kim and Rudd (Phys. Rev. A 50, 3954), a formula with no fitted constant, on the binding and kinetic energies of Hartree–Fock orbitals from PySCF 2.15.1. Those are in def2-TZVP. The level with the largest share (37%) of the orbital that ωB97X-D3(BJ)'s ion lacks is moved to ωB97M-V's vertical ionisation energy, as is any that lies above that, and the others keep Hartree–Fock's energies, which are often too deep. The rates depend strongly on those levels, so they're rougher than the peak. It's the total over all the ions that a collision gives, but leaves out excitation followed by autoionisation. Orbitals of like energies are listed together. Atoms beyond Ne have that basis uncontracted, and SBKJC core potentials, after Huo and Kim (Chem. Phys. Lett. 319, 576). Ionisation from those cores is left out.", "on_G₀W₀'s_levels": "The same sum, on ωB97X-D3(BJ)'s orbitals in that basis, with their binding energies from PySCF's G₀W₀ (density-fitted, by analytic continuation), and with no level moved. Each estimates a band of the photoelectron spectrum, without spin–orbit coupling, though beyond about 20 eV a real band often breaks up into satellites. Levels that DFT puts deeper than 40 eV only keep DFT's energies, and are marked so. A level's make-up is Löwdin's, in the free atoms' orbitals.", "dipole_and_polarisability": "ωB97M-V without its VV10 term, in PySCF, with all electrons in x2c-TZVPPall and diffuse functions. The polarisability is the electronic part alone, from the dipole in small static fields."}, "checks_against_measurements": ["On 13 measured peak cross sections of main-group molecules (etchants, CO2 and halides of Si, Ga, Ge and Sn), BEB on Hartree–Fock's levels is off by a mean of 1.54 Å² (20.6%), and it misses the limits that were set beforehand (20% in values, 50% in their differences, and 85% of those with the right sign). Its mean signed error is -9.8%, and its largest is 3.71 Å². Its differences between related molecules are 38% off, and 10 of the 11 that are clearly not zero have the right sign. On those 13, BEB on G₀W₀'s levels is off by 22.7%, and misses the limits too. On 7 more (alcohols, oxides of nitrogen and C2H2), which are too few to judge, the two are off by 12.5% and 20.6%, or 16.1% and 19.5% with a rough value for SiMe4.", "The rates, and the cross sections away from the peak, aren't checked.", "On 240 measured photoelectron bands up to 20 eV, of 50 small closed-shell molecules with no metal (matched in order), G₀W₀ is off by a mean of 0.24 eV (1.6%) and at most 1.0 eV, which passes the limit of 3% that was set beforehand. On 58 measured first bands of closed shells, many with heavy atoms, G₀W₀ is off by a mean of 0.15 eV (1.3%) and at most 0.5 eV, which passes the limit of 3% that was set beforehand. Radicals' aren't checked.", "On 16 measured polarisabilities (of hydrides, halides, three metallocenes and OsO4), ωB97M-V is off by a mean of 0.31 Å³ (3.6%), which passes the limit of 6% that was set beforehand, as do its trends. It had no case like this one, so this counts as unchecked."], "vertical_ionisation_energy_eV": {"ωB97M-V": 11.34, "PBE0-D3(BJ)": 10.93, "r²SCAN-D4": 10.62, "B2GP-PLYP-D3(BJ)": 11.34, "CCSD(T)": 11.54}, "Hartree–Fock_orbitals_[binding_eV,kinetic_eV,electrons]": [[12.2, 25.9, 2], [12.6, 29.0, 2], [12.8, 36.3, 2, "moved to the ionisation energy"], [13.2, 25.7, 2], [13.5, 42.0, 2], [14.3, 30.4, 4], [15.2, 29.1, 2], [16.1, 33.0, 2], [17.1, 40.0, 2], [17.5, 29.3, 2], [18.5, 35.7, 2], [20.1, 43.1, 2], [23.9, 40.3, 2], [28.3, 39.1, 2], [29.9, 16.0, 2], [30.9, 16.7, 2], [38.3, 70.1, 2], [210.3, 296.8, 2], [306.6, 435.9, 4], [560.4, 794.3, 2]], "BEB_cross_section_Å²": {"12 eV": 0.0593, "15 eV": 1.08, "20 eV": 4.02, "30 eV": 8.64, "50 eV": 12.8, "70 eV": 13.8, "100 eV": 13.6, "200 eV": 10.9, "500 eV": 6.44, "1000 eV": 3.91}, "its_peak": {"eV": 78, "Å²": 13.9}, "BEB_rate_coefficient_for_Maxwellian_electrons_m³_per_s": {"kT = 2 eV": {"value": 1.5e-16, "with_the_methods'_highest_and_lowest_ionisation_energies": [1.4e-16, 1.8e-16]}, "kT = 3 eV": {"value": 1.7e-15, "with_the_methods'_highest_and_lowest_ionisation_energies": [1.6e-15, 1.8e-15]}, "kT = 5 eV": {"value": 1.4e-14, "with_the_methods'_highest_and_lowest_ionisation_energies": [1.4e-14, 1.4e-14]}, "kT = 10 eV": {"value": 8.4e-14, "with_the_methods'_highest_and_lowest_ionisation_energies": [8.3e-14, 8.6e-14]}}, "on_G₀W₀'s_levels": {"G₀W₀_levels_[binding_eV,kinetic_eV,electrons,make-up]": [[11.6, 26.8, 2, "96% Cl 3p"], [11.7, 40.6, 2, "52% Cl 3p, 32% O 2p"], [12.1, 30.4, 2, "78% Cl 3p"], [12.4, 45.7, 2, "40% O 2p, 23% Cl 3p"], [12.5, 26.5, 2, "87% Cl 3p"], [13.5, 32.2, 2, "33% Cl 3p, 31% C 2p"], [13.7, 28.2, 2, "36% Cl 3p, 30% C 2p"], [14.4, 30.0, 2, "46% C 2p, 32% H 1s"], [15.0, 32.0, 2, "32% Cl 3p, 26% C 2p"], [15.7, 39.7, 2, "35% C 2p, 34% O 2p"], [16.4, 28.2, 2, "54% Cl 3p"], [17.1, 33.5, 2, "40% C 2p, 25% O 2p"], [18.4, 41.9, 2, "31% O 2p, 30% C 2p"], [21.6, 41.8, 2, "30% C 2s, 26% H 1s"], [25.0, 40.6, 2, "51% C 2s, 25% H 1s"], [25.4, 16.2, 2, "76% Cl 3s, 21% B 2p"], [26.2, 17.2, 2, "73% Cl 3s"], [32.6, 70.3, 2, "62% O 2s"], [189.5, 296.3, 2, "99% B 1s", "DFT's"], [280.6, 435.5, 4, "99% C 1s", "DFT's"], [524.0, 793.8, 2, "100% O 1s", "DFT's"]], "BEB_cross_section_Å²": {"12 eV": 0.0596, "15 eV": 1.46, "20 eV": 4.89, "30 eV": 10.0, "50 eV": 14.4, "70 eV": 15.4, "100 eV": 15.0, "200 eV": 11.9, "500 eV": 6.99, "1000 eV": 4.24}, "its_peak": {"eV": 76, "Å²": 15.4}, "BEB_rate_coefficient_for_Maxwellian_electrons_m³_per_s": {"kT = 2 eV": 1.9e-16, "kT = 3 eV": 2.1e-15, "kT = 5 eV": 1.7e-14, "kT = 10 eV": 9.7e-14}, "agreement": "Its first level, at 11.60 eV, is 2% above ωB97M-V's vertical ionisation energy without its spin–orbit shift. Its peak is 11% above that on Hartree–Fock's levels, and its rate at kT = 3 eV is 25% above theirs."}, "in_ωB97M-V": {"dipole_moment_D": 2.63, "mean_polarisability_Å³": 10.5}, "atoms_in_ωB97X-D3(BJ)_Å": "B 0.000 0.000 0.000; Cl -0.825 0.374 -1.518; Cl 1.700 0.411 0.154; C -2.123 -2.398 0.498; C -1.988 -0.990 1.040; O -0.612 -0.577 1.035; H -1.505 -3.090 1.073; H -1.817 -2.439 -0.550; H -3.164 -2.723 0.565; H -2.303 -0.936 2.083; H -2.582 -0.282 0.458", "run_times": ["ωB97X-D3(BJ) relaxations of a neutral species, with its vibrations, and its single points in four functionals and with spin–orbit coupling, and its ions at that structure, its Hartree–Fock orbitals and its dipole in small fields, in PySCF (11 atoms): 753 s on 4 vCPUs (AMD EPYC).", "ωB97X-D3(BJ) single points of a neutral and its cation, with the neutral's Hartree–Fock orbitals and G0W0 levels, in PySCF (11 atoms): 97 s on 4 vCPUs (AMD EPYC)."]}